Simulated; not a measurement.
{"formula": "BaY2Si2O7F2", "space_group": "P-1", "property": "point defect", "of": {"defect": "O vacancy", "site": ["O", "2i", 0.2942, 0.554, 0.6399]}, "method": {"name": "HSE06 supercell at one k-point, with the atoms held where r²SCAN left them after a search in PBEsol, and corrected for its size", "program": "VASP 6.6.1, with our DFT code for the band gap and the permittivities, and pydefect 0.10.1 for the correction", "known_error": "Seven anion vacancies' levels were 0.5 eV from measured ones on average."}, "notes": ["A charge more negative than −2 would be unusual for this defect, and isn't counted.", "Only the nearest neighbours are listed, so longer bonds may be left out.", "The remaining notes are on the crystal's structure and ground state.", "The gap in r²SCAN is typically 20 to 30% too narrow, by our tests."], "caution": "Some of these results are doubtful; see the notes after them.", "values": {"host_band_gap_eV": 6.93, "stable_charges": [2, 0, -1], "further_charges_may_be_stable": true, "transition_levels": [{"charges": "+2/0", "above_valence_band_eV": 3.6, "below_conduction_band_eV": 3.33}, {"charges": "0/-1", "above_valence_band_eV": 6.22, "below_conduction_band_eV": 0.71}]}, "structure": {"cell": {"a": 5.168, "b": 6.842, "c": 11.744, "alpha": 92.96, "beta": 102.14, "gamma": 111.48}, "sites": [["Ba", "2i", 0.094, 0.3803, 0.2497], ["Y", "2i", 0.1729, 0.2017, 0.624], ["Y", "2i", 0.3166, 0.1948, 0.9559], ["Si", "2i", 0.2722, 0.9321, 0.218], ["Si", "2i", 0.372, 0.7516, 0.5656], ["O", "2i", 0.0215, 0.2737, 0.7909], ["O", "2i", 0.1272, 0.8534, 0.5558], ["O", "2i", 0.1722, 0.0587, 0.1168], ["O", "2i", 0.2942, 0.554, 0.6399], ["O", "2i", 0.3171, 0.0689, 0.3476], ["O", "2i", 0.4253, 0.7027, 0.4395], ["O", "2i", 0.448, 0.1183, 0.7846], ["F", "2i", 0.2862, 0.8261, 0.9457], ["F", "2i", 0.346, 0.4817, 0.0705]], "relaxed_in": "r²SCAN", "starting_structure": "a measured one from the Crystallography Open Database"}, "ground_state": {"method": "r²SCAN", "program": "our DFT code", "energy_above_hull_meV_per_atom": 0, "magnetic_order": "none"}, "notes_on_the_results": {"notes": ["Charges from +2 to −4 were calculated, in a supercell of 84 atoms whose images lie 10.0 Å apart. There, at one mean-value k-point, away from Γ, VASP relaxed 16 defect structures with PBEsol, and then, with r²SCAN, the best at each charge that the defect held. A relaxation stops, often at its first step in the second functional, once it is predicted to gain under 4 meV more in the first or 8 meV in the second, and that gain is counted. One that runs out of steps may have up to 50 meV left. The size correction (after Kumagai and Oba) uses a static permittivity of 9.1 to 10.8 by axis. Of three sites it is on the one that is lowest at a charge of +2, by 0.33 and 1.23 eV in PBEsol. Its other charges were started only there, and on another site its levels may differ. Of the seven sites that O has, only three were calculated.", "VASP then ran HSE06 on seven of the defect's structures and on the perfect cell, with the atoms held. Those are the states that were stable in r²SCAN or might become so, and the hybrid hasn't tested any other charge. The valence-band top is the perfect cell's highest level, moved by r²SCAN's step from its k-point to the true top, and the gap of 6.9 eV is HSE06's by our DFT code.", "The study in r²SCAN has these doubts. At a charge of −3, but for the move of the conduction-band bottom to HSE06's, electrons are bound hardly more deeply than in the perfect crystal, if at all, and may lie on the host. So that charge isn't counted. Whether a charge more negative than −1 is stable isn't known, since that turns on an energy that this method can't give. The hybrid ran only on its structures, so a level beside a charge of −3 isn't settled here either.", "At a charge of −2 it was run only without spin, between two states that have spin. So a lower state there may have been missed, and the level that skips it isn't settled.", "As the Fermi level rises through the gap, the defect's charge seems to go from +2 to 0, then −1, then −3, then −4. (+2/0) lies 3.60 eV above the valence-band top and 3.33 eV below the conduction-band bottom. It takes more than one electron at once (negative U), and there the charge +1 lies 0.42 eV higher. (0/−1) lies 6.22 eV above the valence-band top and 0.71 eV below the conduction-band bottom. (−1/−3) isn't settled, and came out 6.40 eV above the valence-band top and 0.53 eV below the conduction-band bottom. It takes more than one electron at once, but there the charge −2 lies 0.01 eV higher, so near that a negative U isn't shown. (−3/−4) isn't settled, and came out 6.65 eV above the valence-band top and 0.28 eV below the conduction-band bottom.", "Counting from the valence-band top, the study from r²SCAN's energies, in the same gap, has (+2/0) at 3.50 eV; (0/−1) at 6.13 eV; (−1/−3) at 6.38 eV; (−3/−4) at 6.68 eV. Not all of that study's levels are settled.", "At a charge of +2, one Si atom nearby moves 1.0 Å away from the site, and then has 4 O at 1.58 to 1.76 Å. At a charge of 0, its nearest Si (at first 1.62 Å away) moves about 0.2 Å inwards. At a charge of −1, with one unpaired electron and 63% of the atoms' spin on one Y, its nearest Si (at first 1.62 Å away) moves about 0.25 Å inwards. At a charge of −3, with one unpaired electron and 56% of the atoms' spin on one Y, its nearest Si (at first 1.62 Å away) moves about 0.4 Å inwards. At a charge of −4, one Si atom nearby moves 1.2 Å, and then has 1 O at 1.69 Å, while one other Si atom moves 0.8 Å towards the site.", "That near the conduction-band bottom, and at so high a charge, (−3/−4) may not lie in the gap at all, given the error of the correction for the cell's size. At a charge of −3 or −4 the defect has more electrons than its kind usually holds. The extra electrons may be trapped on the host's atoms beside it, and no run shows whether they would be lower if trapped far away.", "HSE06 often makes so wide a gap too narrow, by a few tenths of an eV or, in the widest, by over 2 eV, so levels may lie further from one edge or both than is given, and one just inside the true gap may be missed."]}, "run_times": {"this_property": ["Our DFT code, r²SCAN single point (28 atoms, 30 k-points): 21 s on 4 vCPUs (Intel Xeon Platinum 8488C).", "Our DFT code, HSE06 single point with band energies (28 atoms, 18 k-points, bands at 1 k-point): 2.9 min on 16 vCPUs (AMD EPYC).", "Our DFT code, r²SCAN single point with band energies (28 atoms, 72 k-points, bands at 4 k-points): 14 s on 16 vCPUs (AMD EPYC).", "Our DFT code, r²SCAN DFPT Γ-point phonons, permittivity and Born charges with their ground state (28 atoms, 30 k-points, further k-points of its own for the field's response): 90 s on 16 vCPUs (AMD EPYC).", "pydefect, finite-size charge corrections, 26 runs: 2 to 4 s each on 4 vCPUs, summing to 73 s.", "Its runs, timed or not, include those on the perfect crystal, and the semilocal search for the defect's structures."]}}